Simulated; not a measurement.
{"formula": "Rb2Sb2Se3S", "space_group": "P1", "property": "point defect", "of": {"defect": "N on Se's site", "site": ["Se", "1a", 0.8017, 0.6285, 0.4579]}, "method": {"name": "HSE06 supercell at one k-point, with the atoms held where r²SCAN+rVV10 left them after a search in PBEsol, and corrected for its size", "program": "VASP 6.6.1, with our DFT code for the band gap and the permittivities, and pydefect 0.10.1 for the correction", "known_error": "Only two deep acceptors' levels were checked, which were 0.06 and 0.13 eV deeper than measured; it binds localised holes less deeply than our study in r²SCAN, by up to 2 eV in the widest gaps."}, "notes": ["Only the nearest neighbours are listed, so longer bonds may be left out.", "The remaining notes are on the crystal's structure and ground state.", "The gap in r²SCAN+rVV10 is typically 20 to 30% too narrow, by our tests."], "caution": "Some of these results are doubtful; see the notes after them.", "structure": {"cell": {"a": 6.63, "b": 6.794, "c": 7.117, "alpha": 113.72, "beta": 106.92, "gamma": 93.58}, "sites": [["Rb", "1a", 0, 0, 0], ["Rb", "1a", 0.3137, 0.7146, 0.4805], ["Sb", "1a", 0.5668, 0.44, 0.9929], ["Sb", "1a", 0.7319, 0.2567, 0.4662], ["Se", "1a", 0.3674, 0.2346, 0.5242], ["Se", "1a", 0.8017, 0.6285, 0.4579], ["Se", "1a", 0.9313, 0.4637, 0.9297], ["S", "1a", 0.5105, 0.0928, 0.0101]], "relaxed_in": "r²SCAN+rVV10", "starting_structure": "a calculated one from the Open Quantum Materials Database"}, "values": {"host_band_gap_eV": 2.14, "stable_charges": [0, -1], "further_charges_may_be_stable": true, "transition_levels": [{"charges": "0/-1", "above_valence_band_eV": 0.71, "below_conduction_band_eV": 1.43}]}, "ground_state": {"method": "r²SCAN+rVV10", "program": "our DFT code", "energy_above_hull_meV_per_atom": 21, "magnetic_order": "none"}, "notes_on_the_results": {"notes": ["Charges from +1 to −1 were calculated, in a supercell of 48 atoms whose images lie 12.6 Å apart. There, at one mean-value k-point, away from Γ, VASP relaxed eleven defect structures with PBEsol, and then, with r²SCAN+rVV10, the best at each charge that the defect held. A relaxation stops, often at its first step in the second functional, once it is predicted to gain under 4 meV more in the first or 8 meV in the second, and that gain is counted. One that runs out of steps may have up to 50 meV left. The size correction (after Kumagai and Oba) uses a static permittivity of 5 to 32 by axis. Of three sites it is on the one that is lowest at a charge of −1, by 0.01 and 0.06 eV in PBEsol. Its other charges were started only there, and on another site its levels may differ.", "VASP then ran HSE06 on three of the defect's structures and on the perfect cell, with the atoms held. Those are the states that were stable in r²SCAN or might become so, and the hybrid hasn't tested any other charge. The valence-band top is the perfect cell's highest level, moved by r²SCAN's step from its k-point to the true top, and the gap of 2.1 eV is HSE06's by our DFT code. These values leave out spin–orbit coupling, which narrows the ground state's gap by 0.05 eV.", "As the Fermi level rises through the gap, the defect's charge goes from 0 to −1. (0/−1) lies 0.71 eV above the valence-band top and 1.43 eV below the conduction-band bottom. No positive state was found to be stable in the gap (but no starting structure put a second hole into the first one's distortion).", "Counting from the valence-band top, the study from r²SCAN+rVV10's energies, in the same gap, has (0/−1) at 0.88 eV. That study's energy at a charge of 0 isn't plain r²SCAN's, whose self-interaction tends to spread a carrier. The trapped hole's energy is taken from its orbital, as calculated in the same structure without that carrier.", "At a charge of −1, it has 2 Sb at 2.02 to 2.07 Å and 3 Rb at 3.14 to 3.33 Å, where Se had 2 Sb at 2.57 to 2.89 Å and 3 Rb at 3.35 to 3.43 Å, and lies 0.4 Å off the site, and one Sb atom has moved 0.7 Å towards the defect's site. At a charge of 0, with one unpaired electron and 41% of the atoms' spin on one N, it has 2 Sb at 2.02 to 2.07 Å and 3 Rb at 3.20 to 3.42 Å, where Se had 2 Sb at 2.57 to 2.89 Å and 3 Rb at 3.35 to 3.43 Å, and lies 0.4 Å off the site.", "With self-interaction taken out, the study in r²SCAN traps a hole 0.88 eV from the valence-band top, at a charge of 0. Methods can differ by half an eV or more on such a carrier, even on one structure.", "At a charge of +1 at least one starting structure didn't settle, or rearranged the whole cell, and is left out."]}, "run_times": {"this_property": ["Our DFT code, r²SCAN single point (8 atoms, 36 k-points): 9 s on 4 vCPUs (Intel Xeon).", "Our DFT code, r²SCAN single point (8 atoms, 150 k-points): 10 s on 16 vCPUs (Intel Xeon).", "Our DFT code, r²SCAN single point with band energies (8 atoms, 36 k-points, bands at 155 k-points): 17 s on 16 vCPUs (Intel Xeon).", "Our DFT code, r²SCAN single point with band energies, 4 runs (8 atoms): from 15 s (36 k-points, bands at 15 k-points) to 26 s (36 k-points, bands at 80 k-points) on 4 vCPUs (Intel Xeon), summing to 81 s.", "Our DFT code, HSE06 single point with band energies (8 atoms, 48 k-points, bands at 3 k-points): 3.4 min on 16 vCPUs (Intel Xeon).", "Our DFT code, r²SCAN DFPT Γ-point phonons, permittivity and Born charges with their ground state (8 atoms, 4×4×4 k-mesh, further k-points of its own for the field's response): 54 s on 16 vCPUs (AMD EPYC).", "pydefect, finite-size charge corrections, 16 runs: 1 to 2 s each on 4 vCPUs, summing to 29 s.", "Its runs, timed or not, include those on the perfect crystal, and the semilocal search for the defect's structures."]}}